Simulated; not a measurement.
{"formula": "Ti12MoSn3", "space_group": "Pmmm", "property": "orbital make-up of the electronic states", "method": {"name": "r²SCAN, with Löwdin's projections of the states", "program": "our DFT code", "known_error": "In our tests on 61 crystals, our DFT code and VASP agreed within 0.05 eV on a centre and 1 point on a share nine times in ten, but another choice of orbitals often changes a share by 10 to 60% of itself, and typically moves a centre by 0.1 eV, or by 0.3 for an early metal's d and 0.7 for a metal's p."}, "notes": ["Our DFT code projects the states on free atoms' orbitals, made orthogonal by Löwdin's method, and our own script averages over energy, so counts and shares are approximate.", "A shell's centre is the mean energy of the middle 80% of its filled states, over all its element's atoms, and its marks are the means around their 10% and 90% points. Its count includes its share of the bonds, so a formally empty shell has one too.", "Energies are from the Fermi level, and states are counted down to −17 eV. A shell may have gaps between its marks, so its centre is a mean and needn't be a level. Weight in a distant band can pull a mark far out, and the centre too.", "Densities of states are of both spins, and are converged to about 5%, except beside narrow peaks and in dips. Those at the Fermi level are averaged over about 0.1 eV, so beside a steep edge they take in its tail.", "The rest of the states lies in shells that aren't named, such as most elements' outer s, or in no orbital, as between the atoms. Most metals' empty p shells aren't projected on, so their neighbours' counts and shares take in part of that weight.", "These states are calculated without spin–orbit coupling, which would split Sn 5p.", "The remaining notes are on the crystal's structure and ground state.", "r²SCAN can give a metal moments that are too large, or that the real one lacks, and can choose the wrong order."], "caution": "The crystal's structure or ground state is in some doubt; see the notes after the results.", "values": {"filled_shells": {"Ti 3d": {"electrons_per_atom": 2.9, "centre_eV": -1.26, "lower_mark_eV": -3.2, "upper_mark_eV": -0.3}, "Mo 4d": {"electrons_per_atom": 5.5, "centre_eV": -1.72, "lower_mark_eV": -2.8, "upper_mark_eV": -0.6}, "Sn 5s": {"electrons_per_atom": 1.4, "centre_eV": -8.32, "lower_mark_eV": -9.0, "upper_mark_eV": -5.8}, "Sn 5p": {"electrons_per_atom": 3.4, "centre_eV": -3.07, "lower_mark_eV": -4.6, "upper_mark_eV": -1.3}}, "states_at_the_fermi_level_per_eV_per_atom": 0.72, "mean_states_per_eV_per_atom_in_ranges_from_the_fermi_level": {"−1.5 to 0 eV": 1.19, "−0.3 to 0 eV": 0.97, "0 to 0.3 eV": 1.02, "0 to 1.5 eV": 1.0}, "shares_at_the_fermi_level_percent": {"Ti 3d": 82, "Mo 4d": 4, "Sn 5p": 4, "the rest": 10}, "states_at_the_fermi_level_per_eV_per_atom_of_its_element": {"Ti 3d": 0.79, "Mo 4d": 0.46, "Sn 5s": 0.012, "Sn 5p": 0.15}}, "structure": {"cell": {"a": 5.264, "b": 5.258, "c": 10.247}, "sites": [["Ti", "2m", 0, 0.255, 0], ["Ti", "2n", 0, 0.2501, 0.5], ["Ti", "2s", 0.5, 0, 0.1214], ["Ti", "2s", 0.5, 0, 0.3765], ["Ti", "4x", 0.2514, 0.5, 0.2322], ["Mo", "1f", 0.5, 0.5, 0], ["Sn", "1h", 0.5, 0.5, 0.5], ["Sn", "2q", 0, 0, 0.2506]], "relaxed_in": "r²SCAN", "starting_structure": "a calculated one from the Alexandria database"}, "ground_state": {"method": "r²SCAN", "program": "our DFT code", "energy_above_hull_meV_per_atom": 27, "magnetic_order": "antiferromagnetic", "kind_of_order_is_decided_in_this_method": false}, "notes_on_the_results": {"notes": ["Within 1.5 eV of the Fermi level the density of states, per eV and atom and averaged over about 0.1 eV, is highest (1.53) at −0.70 eV. It stays above half of that from −2.03 to −0.08 eV, which reaches beyond those 1.5 eV. Within 1.5 eV of the Fermi level it is lowest (0.72) at the Fermi level.", "The remaining notes are on the crystal's structure and ground state.", "The magnetic order is undecided, since the lowest states are too close to rank with confidence."]}, "run_times": {"this_property": ["Our DFT code, r²SCAN single point with density of states (32 atoms, 147 k-points, 676-point k-mesh for the density of states, spin-polarised): 4.6 min on 16 vCPUs (AMD EPYC)."]}}